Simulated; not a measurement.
{"series": "A molecule breaks one of a surface atom's bonds (the etchant: H₂O; the surface: β-Si₃N₄(0001) with 6.0 NH₂ and 6.0 NH per nm²; the site: 1; the bond: to *N (a back bond); the atom's end groups: (OH)₂; the atom's bonds to the solid: 2; the earlier steps: 1 × H₂O)", "what_changes": "the proton's relay", "about": "These values are gathered from the members' own records, and the series may have further members that aren't given here. A pair of members is compared in the methods that have both. The methods disagree on it if two put it in opposite orders, each by more than any stated margin, and it's otherwise too close to tell if one is within that margin. Signs are counted likewise. A percentage is null where the mean size is within the margin. Agreement between methods doesn't show that they're right.", "quantities": [{"quantity": "the adsorption energy, in eV", "methods_and_checks": ["Plane-wave PAW DFT on slabs in VASP 6.6.1, with no zero-point terms. A learned potential proposed the structures, r²SCAN+rVV10 converged them, and any other method is a single point on those. Where 17 saddles from the same search were set against experiments, mostly for small molecules on silicon and metals, r²SCAN+rVV10's energy from the gas was off by 0.38 eV on average (70% of their mean size), and too low in 16. Against seven measured activation energies of eliminations from silanes, halodisilanes and germanes in the gas, r²SCAN+rVV10 with zero-point terms was off by 0.18 eV on average (8%), and missed our mark on the changes between like reactions (0.28 eV off, or about 100% of their mean size). On those molecules ωB97M-V (7%) and CCSD(T) (5%) met our marks. The highest step of one atom's removal didn't predict the measured activation energies of eight whole etches of Si and SiO₂, and missed our mark. Three of those, all by halogens or their atoms, had a stage for which no path to a stable product was found, and the other five were off by 0.8 eV on average (about 80%). These checks, and any counts of repeated searches, are from calculations in our DFT code, another code. The quickest 26 of 28 steps that were searched afresh in both codes had the same sort of outcome, though in one a search found only a part of the path. Their r²SCAN+rVV10 barriers and other energies differed by a mean 0.018 eV (under 2%), and by at most 0.05 eV but for two reaction energies (0.13 and 0.28 eV), whose searches probably found different products. The other 2 weren't compared. RPBE has no dispersion term, so can put a state that dispersion binds, as it does a large adsorbed molecule, far too high. The methods' agreement is therefore also counted without it. A value “on a cluster” is a hybrid's on the slab, corrected to the named method on a cluster that is cut from it, and so isn't independent of that hybrid's."], "members": [{"member": "H₂O", "note": "Its own record lists a doubt. In its product the site's dative bond has parted too.", "r²SCAN+rVV10": -1.23, "HSE06-D3(BJ)": -1.12, "rev-vdW-DF2": -1.1, "RPBE": -0.36, "ωB97M-V on a cluster": -1.1}, {"member": "a group of the surface", "note": "Its own record lists a doubt. In its product the site's dative bond has parted too.", "r²SCAN+rVV10": -0.6, "HSE06-D3(BJ)": -0.57, "rev-vdW-DF2": -0.57, "RPBE": -0.26, "ωB97M-V on a cluster": -0.56}], "agreement": {"margin": 0.03, "all methods but RPBE and ωB97M-V on a cluster": {"on_each_member's_sign": {"agree": 2, "disagree": 0}, "on_each_pair's_order": {"agree": 1, "disagree": 0}}, "all methods": {"on_each_member's_sign": {"agree": 2, "disagree": 0}, "on_each_pair's_order": {"agree": 1, "disagree": 0}}, "HSE06-D3(BJ) against r²SCAN+rVV10": {"on_each_member's_sign": {"agree": 2, "disagree": 0}, "on_each_pair's_order": {"agree": 1, "disagree": 0}, "mean_difference": 0.07, "mean_absolute_difference_as_percent_of_the_mean_size": 7.7, "mean_absolute_difference_in_changes_between_members_as_percent_of_their_mean_size": 12.7}, "rev-vdW-DF2 against r²SCAN+rVV10": {"on_each_member's_sign": {"agree": 2, "disagree": 0}, "on_each_pair's_order": {"agree": 1, "disagree": 0}, "mean_difference": 0.08, "mean_absolute_difference_as_percent_of_the_mean_size": 8.7, "mean_absolute_difference_in_changes_between_members_as_percent_of_their_mean_size": 15.9}, "RPBE against r²SCAN+rVV10": {"on_each_member's_sign": {"agree": 2, "disagree": 0}, "on_each_pair's_order": {"agree": 1, "disagree": 0}, "mean_difference": 0.605, "mean_absolute_difference_as_percent_of_the_mean_size": 66.1, "mean_absolute_difference_in_changes_between_members_as_percent_of_their_mean_size": 84.1}, "ωB97M-V on a cluster against r²SCAN+rVV10": {"on_each_member's_sign": {"agree": 2, "disagree": 0}, "on_each_pair's_order": {"agree": 1, "disagree": 0}, "mean_difference": 0.085, "mean_absolute_difference_as_percent_of_the_mean_size": 9.3, "mean_absolute_difference_in_changes_between_members_as_percent_of_their_mean_size": 14.3}}}, {"quantity": "the reaction energy, in eV", "methods_and_checks": ["Plane-wave PAW DFT on slabs in VASP 6.6.1, with no zero-point terms. A learned potential proposed the structures, r²SCAN+rVV10 converged them, and any other method is a single point on those. Where 17 saddles from the same search were set against experiments, mostly for small molecules on silicon and metals, r²SCAN+rVV10's energy from the gas was off by 0.38 eV on average (70% of their mean size), and too low in 16. Against seven measured activation energies of eliminations from silanes, halodisilanes and germanes in the gas, r²SCAN+rVV10 with zero-point terms was off by 0.18 eV on average (8%), and missed our mark on the changes between like reactions (0.28 eV off, or about 100% of their mean size). On those molecules ωB97M-V (7%) and CCSD(T) (5%) met our marks. The highest step of one atom's removal didn't predict the measured activation energies of eight whole etches of Si and SiO₂, and missed our mark. Three of those, all by halogens or their atoms, had a stage for which no path to a stable product was found, and the other five were off by 0.8 eV on average (about 80%). These checks, and any counts of repeated searches, are from calculations in our DFT code, another code. The quickest 26 of 28 steps that were searched afresh in both codes had the same sort of outcome, though in one a search found only a part of the path. Their r²SCAN+rVV10 barriers and other energies differed by a mean 0.018 eV (under 2%), and by at most 0.05 eV but for two reaction energies (0.13 and 0.28 eV), whose searches probably found different products. The other 2 weren't compared. RPBE has no dispersion term, so can put a state that dispersion binds, as it does a large adsorbed molecule, far too high. The methods' agreement is therefore also counted without it. A value “on a cluster” is a hybrid's on the slab, corrected to the named method on a cluster that is cut from it, and so isn't independent of that hybrid's. A relay comes back unchanged, so it can't change this energy. Any differences here only show which forms of the surface and the product each case's search found."], "members": [{"member": "H₂O", "note": "Its own record lists a doubt. It's to the lowest product found. The path's own is -1.17 eV in r²SCAN+rVV10. The lowest product also has Si85–N99 parted, which its energy includes. The last earlier step costs about 1 eV or more in r²SCAN+rVV10, and the values here include the relief of any strain that it left.", "r²SCAN+rVV10": -1.68, "HSE06-D3(BJ)": -1.47, "rev-vdW-DF2": -1.49, "RPBE": -1.49}, {"member": "a group of the surface", "note": "Its own record lists a doubt. It's to the lowest product found, which is at another bond or site than the path. The path's own is -1.44 eV in r²SCAN+rVV10. The last earlier step costs about 1 eV or more in r²SCAN+rVV10, and the values here include the relief of any strain that it left.", "r²SCAN+rVV10": -1.68, "HSE06-D3(BJ)": -1.47, "rev-vdW-DF2": -1.49, "RPBE": -1.49}], "agreement": {"margin": 0.03, "all methods but RPBE": {"on_each_member's_sign": {"agree": 2, "disagree": 0}, "on_each_pair's_order": {"agree": 0, "disagree": 0, "too_close_to_tell": 1}}, "all methods": {"on_each_member's_sign": {"agree": 2, "disagree": 0}, "on_each_pair's_order": {"agree": 0, "disagree": 0, "too_close_to_tell": 1}}, "HSE06-D3(BJ) against r²SCAN+rVV10": {"on_each_member's_sign": {"agree": 2, "disagree": 0}, "on_each_pair's_order": {"agree": 0, "disagree": 0, "too_close_to_tell": 1}, "mean_difference": 0.21, "mean_absolute_difference_as_percent_of_the_mean_size": 12.5, "mean_absolute_difference_in_changes_between_members_as_percent_of_their_mean_size": null}, "rev-vdW-DF2 against r²SCAN+rVV10": {"on_each_member's_sign": {"agree": 2, "disagree": 0}, "on_each_pair's_order": {"agree": 0, "disagree": 0, "too_close_to_tell": 1}, "mean_difference": 0.19, "mean_absolute_difference_as_percent_of_the_mean_size": 11.3, "mean_absolute_difference_in_changes_between_members_as_percent_of_their_mean_size": null}, "RPBE against r²SCAN+rVV10": {"on_each_member's_sign": {"agree": 2, "disagree": 0}, "on_each_pair's_order": {"agree": 0, "disagree": 0, "too_close_to_tell": 1}, "mean_difference": 0.19, "mean_absolute_difference_as_percent_of_the_mean_size": 11.3, "mean_absolute_difference_in_changes_between_members_as_percent_of_their_mean_size": null}}}]}